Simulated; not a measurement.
{"series": "A molecule breaks one of a surface atom's bonds (the proton's relay: none; the surface: Ge(111), with one F on each top Ge atom; the site: 1; the bond: to *Ge (a back bond); the atom's end groups: F₂; the atom's bonds to the solid: 2; the earlier steps: 1 × F₂)", "what_changes": "the etchant", "about": "These values are gathered from the members' own records, and the series may have further members that aren't given here. A pair of members is compared in the methods that have both. The methods disagree on it if two put it in opposite orders, each by more than any stated margin, and it's otherwise too close to tell if one is within that margin. Signs are counted likewise. A percentage is null where the mean size is within the margin. Agreement between methods doesn't show that they're right.", "quantities": [{"quantity": "the barrier from the lowest earlier minimum on the surface to the saddle, in eV", "methods_and_checks": [{"for": ["HF"], "about": "Plane-wave PAW DFT on slabs in VASP 6.6.1, with no zero-point terms. A learned potential proposed the structures, r²SCAN+rVV10 converged them, and any other method is a single point on those. Where 17 saddles from the same search were set against experiments, mostly for small molecules on silicon and metals, r²SCAN+rVV10's energy from the gas was off by 0.38 eV on average (70% of their mean size), and too low in 16. Against seven measured activation energies of eliminations from silanes, halodisilanes and germanes in the gas, r²SCAN+rVV10 with zero-point terms was off by 0.18 eV on average (8%), and missed our mark on the changes between like reactions (0.28 eV off, or about 100% of their mean size). On those molecules ωB97M-V (7%) and CCSD(T) (5%) met our marks. The highest step of one atom's removal didn't predict the measured activation energies of eight whole etches of Si and SiO₂, and missed our mark. Three of those, all by halogens or their atoms, had a stage for which no path to a stable product was found, and the other five were off by 0.8 eV on average (about 80%). These checks, and any counts of repeated searches, are from calculations in our DFT code, another code. The quickest 26 of 28 steps that were searched afresh in both codes had the same sort of outcome, though in one a search found only a part of the path. Their r²SCAN+rVV10 barriers and other energies differed by a mean 0.018 eV (under 2%), and by at most 0.05 eV but for two reaction energies (0.13 and 0.28 eV), whose searches probably found different products. The other 2 weren't compared. RPBE has no dispersion term, so can put a state that dispersion binds, as it does a large adsorbed molecule, far too high. The methods' agreement is therefore also counted without it."}, {"for": ["H₂O"], "about": "Plane-wave PAW DFT on slabs in VASP 6.6.1, with no zero-point terms. A learned potential proposed the structures, r²SCAN+rVV10 converged them, and any other method is a single point on those. Where 17 saddles from the same search were set against experiments, mostly for small molecules on silicon and metals, r²SCAN+rVV10's energy from the gas was off by 0.38 eV on average (70% of their mean size), and too low in 16. Against seven measured activation energies of eliminations from silanes, halodisilanes and germanes in the gas, r²SCAN+rVV10 with zero-point terms was off by 0.18 eV on average (8%), and missed our mark on the changes between like reactions (0.28 eV off, or about 100% of their mean size). On those molecules ωB97M-V (7%) and CCSD(T) (5%) met our marks. The highest step of one atom's removal didn't predict the measured activation energies of eight whole etches of Si and SiO₂, and missed our mark. Three of those, all by halogens or their atoms, had a stage for which no path to a stable product was found, and the other five were off by 0.8 eV on average (about 80%). These checks, and any counts of repeated searches, are from calculations in our DFT code, another code. The quickest 26 of 28 steps that were searched afresh in both codes had the same sort of outcome, though in one a search found only a part of the path. Their r²SCAN+rVV10 barriers and other energies differed by a mean 0.018 eV (under 2%), and by at most 0.05 eV but for two reaction energies (0.13 and 0.28 eV), whose searches probably found different products. The other 2 weren't compared. RPBE has no dispersion term, so can put a state that dispersion binds, as it does a large adsorbed molecule, far too high. The methods' agreement is therefore also counted without it. A value “on a cluster” is a hybrid's on the slab, corrected to the named method on a cluster that is cut from it, and so isn't independent of that hybrid's."}], "members": [{"member": "HF", "note": "Its own record lists a doubt. In the surface before the step F74 lies 1.9 Å under Ge46, where it may not get directly from the gas.", "r²SCAN+rVV10": 1.35, "HSE06-D3(BJ)": 1.44, "rev-vdW-DF2": 1.05, "RPBE": 0.99}, {"member": "H₂O", "note": "Its own record lists a doubt. In the surface before the step F74 lies 1.8 Å under Ge46, where it may not get directly from the gas.", "r²SCAN+rVV10": 1.22, "HSE06-D3(BJ)": 1.29, "rev-vdW-DF2": 1.21, "RPBE": 1.17, "ωB97M-V on a cluster": 1.32}], "agreement": {"margin": 0.03, "all methods but RPBE and ωB97M-V on a cluster": {"on_each_member's_sign": {"agree": 2, "disagree": 0}, "on_each_pair's_order": {"agree": 0, "disagree": 1}}, "all methods": {"on_each_member's_sign": {"agree": 2, "disagree": 0}, "on_each_pair's_order": {"agree": 0, "disagree": 1}}, "HSE06-D3(BJ) against r²SCAN+rVV10": {"on_each_member's_sign": {"agree": 2, "disagree": 0}, "on_each_pair's_order": {"agree": 1, "disagree": 0}, "mean_difference": 0.08, "mean_absolute_difference_as_percent_of_the_mean_size": 6.2, "mean_absolute_difference_in_changes_between_members_as_percent_of_their_mean_size": 15.4}, "rev-vdW-DF2 against r²SCAN+rVV10": {"on_each_member's_sign": {"agree": 2, "disagree": 0}, "on_each_pair's_order": {"agree": 0, "disagree": 1}, "mean_difference": -0.155, "mean_absolute_difference_as_percent_of_the_mean_size": 12.1, "mean_absolute_difference_in_changes_between_members_as_percent_of_their_mean_size": 223.1}, "RPBE against r²SCAN+rVV10": {"on_each_member's_sign": {"agree": 2, "disagree": 0}, "on_each_pair's_order": {"agree": 0, "disagree": 1}, "mean_difference": -0.205, "mean_absolute_difference_as_percent_of_the_mean_size": 16.0, "mean_absolute_difference_in_changes_between_members_as_percent_of_their_mean_size": 238.5}}}, {"quantity": "the largest rise on the whole way from the reactants to the products, any desorption included, in eV", "methods_and_checks": [{"for": ["HF"], "about": "Plane-wave PAW DFT on slabs in VASP 6.6.1, with no zero-point terms. A learned potential proposed the structures, r²SCAN+rVV10 converged them, and any other method is a single point on those. Where 17 saddles from the same search were set against experiments, mostly for small molecules on silicon and metals, r²SCAN+rVV10's energy from the gas was off by 0.38 eV on average (70% of their mean size), and too low in 16. Against seven measured activation energies of eliminations from silanes, halodisilanes and germanes in the gas, r²SCAN+rVV10 with zero-point terms was off by 0.18 eV on average (8%), and missed our mark on the changes between like reactions (0.28 eV off, or about 100% of their mean size). On those molecules ωB97M-V (7%) and CCSD(T) (5%) met our marks. The highest step of one atom's removal didn't predict the measured activation energies of eight whole etches of Si and SiO₂, and missed our mark. Three of those, all by halogens or their atoms, had a stage for which no path to a stable product was found, and the other five were off by 0.8 eV on average (about 80%). These checks, and any counts of repeated searches, are from calculations in our DFT code, another code. The quickest 26 of 28 steps that were searched afresh in both codes had the same sort of outcome, though in one a search found only a part of the path. Their r²SCAN+rVV10 barriers and other energies differed by a mean 0.018 eV (under 2%), and by at most 0.05 eV but for two reaction energies (0.13 and 0.28 eV), whose searches probably found different products. The other 2 weren't compared. RPBE has no dispersion term, so can put a state that dispersion binds, as it does a large adsorbed molecule, far too high. The methods' agreement is therefore also counted without it."}, {"for": ["H₂O"], "about": "Plane-wave PAW DFT on slabs in VASP 6.6.1, with no zero-point terms. A learned potential proposed the structures, r²SCAN+rVV10 converged them, and any other method is a single point on those. Where 17 saddles from the same search were set against experiments, mostly for small molecules on silicon and metals, r²SCAN+rVV10's energy from the gas was off by 0.38 eV on average (70% of their mean size), and too low in 16. Against seven measured activation energies of eliminations from silanes, halodisilanes and germanes in the gas, r²SCAN+rVV10 with zero-point terms was off by 0.18 eV on average (8%), and missed our mark on the changes between like reactions (0.28 eV off, or about 100% of their mean size). On those molecules ωB97M-V (7%) and CCSD(T) (5%) met our marks. The highest step of one atom's removal didn't predict the measured activation energies of eight whole etches of Si and SiO₂, and missed our mark. Three of those, all by halogens or their atoms, had a stage for which no path to a stable product was found, and the other five were off by 0.8 eV on average (about 80%). These checks, and any counts of repeated searches, are from calculations in our DFT code, another code. The quickest 26 of 28 steps that were searched afresh in both codes had the same sort of outcome, though in one a search found only a part of the path. Their r²SCAN+rVV10 barriers and other energies differed by a mean 0.018 eV (under 2%), and by at most 0.05 eV but for two reaction energies (0.13 and 0.28 eV), whose searches probably found different products. The other 2 weren't compared. RPBE has no dispersion term, so can put a state that dispersion binds, as it does a large adsorbed molecule, far too high. The methods' agreement is therefore also counted without it. A value “on a cluster” is a hybrid's on the slab, corrected to the named method on a cluster that is cut from it, and so isn't independent of that hybrid's."}], "members": [{"member": "HF", "note": "Its own record lists a doubt. In the surface before the step F74 lies 1.9 Å under Ge46, where it may not get directly from the gas.", "r²SCAN+rVV10": 1.35, "HSE06-D3(BJ)": 1.44, "rev-vdW-DF2": 1.05, "RPBE": 1.02}, {"member": "H₂O", "note": "Its own record lists a doubt. In the surface before the step F74 lies 1.8 Å under Ge46, where it may not get directly from the gas.", "r²SCAN+rVV10": 1.22, "HSE06-D3(BJ)": 1.29, "rev-vdW-DF2": 1.21, "RPBE": 1.17, "ωB97M-V on a cluster": 1.32}], "agreement": {"margin": 0.03, "all methods but RPBE and ωB97M-V on a cluster": {"on_each_member's_sign": {"agree": 2, "disagree": 0}, "on_each_pair's_order": {"agree": 0, "disagree": 1}}, "all methods": {"on_each_member's_sign": {"agree": 2, "disagree": 0}, "on_each_pair's_order": {"agree": 0, "disagree": 1}}, "HSE06-D3(BJ) against r²SCAN+rVV10": {"on_each_member's_sign": {"agree": 2, "disagree": 0}, "on_each_pair's_order": {"agree": 1, "disagree": 0}, "mean_difference": 0.08, "mean_absolute_difference_as_percent_of_the_mean_size": 6.2, "mean_absolute_difference_in_changes_between_members_as_percent_of_their_mean_size": 15.4}, "rev-vdW-DF2 against r²SCAN+rVV10": {"on_each_member's_sign": {"agree": 2, "disagree": 0}, "on_each_pair's_order": {"agree": 0, "disagree": 1}, "mean_difference": -0.155, "mean_absolute_difference_as_percent_of_the_mean_size": 12.1, "mean_absolute_difference_in_changes_between_members_as_percent_of_their_mean_size": 223.1}, "RPBE against r²SCAN+rVV10": {"on_each_member's_sign": {"agree": 2, "disagree": 0}, "on_each_pair's_order": {"agree": 0, "disagree": 1}, "mean_difference": -0.19, "mean_absolute_difference_as_percent_of_the_mean_size": 14.8, "mean_absolute_difference_in_changes_between_members_as_percent_of_their_mean_size": 215.4}}}, {"quantity": "the saddle's energy from the gas, in eV", "methods_and_checks": [{"for": ["HF"], "about": "Plane-wave PAW DFT on slabs in VASP 6.6.1, with no zero-point terms. A learned potential proposed the structures, r²SCAN+rVV10 converged them, and any other method is a single point on those. Where 17 saddles from the same search were set against experiments, mostly for small molecules on silicon and metals, r²SCAN+rVV10's energy from the gas was off by 0.38 eV on average (70% of their mean size), and too low in 16. Against seven measured activation energies of eliminations from silanes, halodisilanes and germanes in the gas, r²SCAN+rVV10 with zero-point terms was off by 0.18 eV on average (8%), and missed our mark on the changes between like reactions (0.28 eV off, or about 100% of their mean size). On those molecules ωB97M-V (7%) and CCSD(T) (5%) met our marks. The highest step of one atom's removal didn't predict the measured activation energies of eight whole etches of Si and SiO₂, and missed our mark. Three of those, all by halogens or their atoms, had a stage for which no path to a stable product was found, and the other five were off by 0.8 eV on average (about 80%). These checks, and any counts of repeated searches, are from calculations in our DFT code, another code. The quickest 26 of 28 steps that were searched afresh in both codes had the same sort of outcome, though in one a search found only a part of the path. Their r²SCAN+rVV10 barriers and other energies differed by a mean 0.018 eV (under 2%), and by at most 0.05 eV but for two reaction energies (0.13 and 0.28 eV), whose searches probably found different products. The other 2 weren't compared. RPBE has no dispersion term, so can put a state that dispersion binds, as it does a large adsorbed molecule, far too high. The methods' agreement is therefore also counted without it."}, {"for": ["H₂O"], "about": "Plane-wave PAW DFT on slabs in VASP 6.6.1, with no zero-point terms. A learned potential proposed the structures, r²SCAN+rVV10 converged them, and any other method is a single point on those. Where 17 saddles from the same search were set against experiments, mostly for small molecules on silicon and metals, r²SCAN+rVV10's energy from the gas was off by 0.38 eV on average (70% of their mean size), and too low in 16. Against seven measured activation energies of eliminations from silanes, halodisilanes and germanes in the gas, r²SCAN+rVV10 with zero-point terms was off by 0.18 eV on average (8%), and missed our mark on the changes between like reactions (0.28 eV off, or about 100% of their mean size). On those molecules ωB97M-V (7%) and CCSD(T) (5%) met our marks. The highest step of one atom's removal didn't predict the measured activation energies of eight whole etches of Si and SiO₂, and missed our mark. Three of those, all by halogens or their atoms, had a stage for which no path to a stable product was found, and the other five were off by 0.8 eV on average (about 80%). These checks, and any counts of repeated searches, are from calculations in our DFT code, another code. The quickest 26 of 28 steps that were searched afresh in both codes had the same sort of outcome, though in one a search found only a part of the path. Their r²SCAN+rVV10 barriers and other energies differed by a mean 0.018 eV (under 2%), and by at most 0.05 eV but for two reaction energies (0.13 and 0.28 eV), whose searches probably found different products. The other 2 weren't compared. RPBE has no dispersion term, so can put a state that dispersion binds, as it does a large adsorbed molecule, far too high. The methods' agreement is therefore also counted without it. A value “on a cluster” is a hybrid's on the slab, corrected to the named method on a cluster that is cut from it, and so isn't independent of that hybrid's."}], "members": [{"member": "HF", "note": "Its own record lists a doubt. In the surface before the step F74 lies 1.9 Å under Ge46, where it may not get directly from the gas.", "r²SCAN+rVV10": 0.95, "HSE06-D3(BJ)": 1.17, "rev-vdW-DF2": 0.75, "RPBE": 1.02}, {"member": "H₂O", "note": "Its own record lists a doubt. In the surface before the step F74 lies 1.8 Å under Ge46, where it may not get directly from the gas.", "r²SCAN+rVV10": 0.57, "HSE06-D3(BJ)": 0.81, "rev-vdW-DF2": 0.63, "RPBE": 1.09, "ωB97M-V on a cluster": 0.85}], "agreement": {"margin": 0.03, "all methods but RPBE and ωB97M-V on a cluster": {"on_each_member's_sign": {"agree": 2, "disagree": 0}, "on_each_pair's_order": {"agree": 1, "disagree": 0}}, "all methods": {"on_each_member's_sign": {"agree": 2, "disagree": 0}, "on_each_pair's_order": {"agree": 0, "disagree": 1}}, "HSE06-D3(BJ) against r²SCAN+rVV10": {"on_each_member's_sign": {"agree": 2, "disagree": 0}, "on_each_pair's_order": {"agree": 1, "disagree": 0}, "mean_difference": 0.23, "mean_absolute_difference_as_percent_of_the_mean_size": 30.3, "mean_absolute_difference_in_changes_between_members_as_percent_of_their_mean_size": 5.3}, "rev-vdW-DF2 against r²SCAN+rVV10": {"on_each_member's_sign": {"agree": 2, "disagree": 0}, "on_each_pair's_order": {"agree": 1, "disagree": 0}, "mean_difference": -0.07, "mean_absolute_difference_as_percent_of_the_mean_size": 17.1, "mean_absolute_difference_in_changes_between_members_as_percent_of_their_mean_size": 68.4}, "RPBE against r²SCAN+rVV10": {"on_each_member's_sign": {"agree": 2, "disagree": 0}, "on_each_pair's_order": {"agree": 0, "disagree": 1}, "mean_difference": 0.295, "mean_absolute_difference_as_percent_of_the_mean_size": 38.8, "mean_absolute_difference_in_changes_between_members_as_percent_of_their_mean_size": 118.4}}}, {"quantity": "the adsorption energy, in eV", "methods_and_checks": [{"for": ["HF"], "about": "Plane-wave PAW DFT on slabs in VASP 6.6.1, with no zero-point terms. A learned potential proposed the structures, r²SCAN+rVV10 converged them, and any other method is a single point on those. Where 17 saddles from the same search were set against experiments, mostly for small molecules on silicon and metals, r²SCAN+rVV10's energy from the gas was off by 0.38 eV on average (70% of their mean size), and too low in 16. Against seven measured activation energies of eliminations from silanes, halodisilanes and germanes in the gas, r²SCAN+rVV10 with zero-point terms was off by 0.18 eV on average (8%), and missed our mark on the changes between like reactions (0.28 eV off, or about 100% of their mean size). On those molecules ωB97M-V (7%) and CCSD(T) (5%) met our marks. The highest step of one atom's removal didn't predict the measured activation energies of eight whole etches of Si and SiO₂, and missed our mark. Three of those, all by halogens or their atoms, had a stage for which no path to a stable product was found, and the other five were off by 0.8 eV on average (about 80%). These checks, and any counts of repeated searches, are from calculations in our DFT code, another code. The quickest 26 of 28 steps that were searched afresh in both codes had the same sort of outcome, though in one a search found only a part of the path. Their r²SCAN+rVV10 barriers and other energies differed by a mean 0.018 eV (under 2%), and by at most 0.05 eV but for two reaction energies (0.13 and 0.28 eV), whose searches probably found different products. The other 2 weren't compared. RPBE has no dispersion term, so can put a state that dispersion binds, as it does a large adsorbed molecule, far too high. The methods' agreement is therefore also counted without it."}, {"for": ["H₂O"], "about": "Plane-wave PAW DFT on slabs in VASP 6.6.1, with no zero-point terms. A learned potential proposed the structures, r²SCAN+rVV10 converged them, and any other method is a single point on those. Where 17 saddles from the same search were set against experiments, mostly for small molecules on silicon and metals, r²SCAN+rVV10's energy from the gas was off by 0.38 eV on average (70% of their mean size), and too low in 16. Against seven measured activation energies of eliminations from silanes, halodisilanes and germanes in the gas, r²SCAN+rVV10 with zero-point terms was off by 0.18 eV on average (8%), and missed our mark on the changes between like reactions (0.28 eV off, or about 100% of their mean size). On those molecules ωB97M-V (7%) and CCSD(T) (5%) met our marks. The highest step of one atom's removal didn't predict the measured activation energies of eight whole etches of Si and SiO₂, and missed our mark. Three of those, all by halogens or their atoms, had a stage for which no path to a stable product was found, and the other five were off by 0.8 eV on average (about 80%). These checks, and any counts of repeated searches, are from calculations in our DFT code, another code. The quickest 26 of 28 steps that were searched afresh in both codes had the same sort of outcome, though in one a search found only a part of the path. Their r²SCAN+rVV10 barriers and other energies differed by a mean 0.018 eV (under 2%), and by at most 0.05 eV but for two reaction energies (0.13 and 0.28 eV), whose searches probably found different products. The other 2 weren't compared. RPBE has no dispersion term, so can put a state that dispersion binds, as it does a large adsorbed molecule, far too high. The methods' agreement is therefore also counted without it. A value “on a cluster” is a hybrid's on the slab, corrected to the named method on a cluster that is cut from it, and so isn't independent of that hybrid's."}], "members": [{"member": "HF", "note": "Its own record lists a doubt. In the surface before the step F74 lies 1.9 Å under Ge46, where it may not get directly from the gas.", "r²SCAN+rVV10": -0.41, "HSE06-D3(BJ)": -0.27, "rev-vdW-DF2": -0.3, "RPBE": 0.04}, {"member": "H₂O", "note": "Its own record lists a doubt. In the surface before the step F74 lies 1.8 Å under Ge46, where it may not get directly from the gas.", "r²SCAN+rVV10": -0.65, "HSE06-D3(BJ)": -0.48, "rev-vdW-DF2": -0.58, "RPBE": -0.08, "ωB97M-V on a cluster": -0.47}], "agreement": {"margin": 0.03, "all methods but RPBE and ωB97M-V on a cluster": {"on_each_member's_sign": {"agree": 2, "disagree": 0}, "on_each_pair's_order": {"agree": 1, "disagree": 0}}, "all methods": {"on_each_member's_sign": {"agree": 1, "disagree": 1}, "on_each_pair's_order": {"agree": 1, "disagree": 0}}, "HSE06-D3(BJ) against r²SCAN+rVV10": {"on_each_member's_sign": {"agree": 2, "disagree": 0}, "on_each_pair's_order": {"agree": 1, "disagree": 0}, "mean_difference": 0.155, "mean_absolute_difference_as_percent_of_the_mean_size": 29.2, "mean_absolute_difference_in_changes_between_members_as_percent_of_their_mean_size": 12.5}, "rev-vdW-DF2 against r²SCAN+rVV10": {"on_each_member's_sign": {"agree": 2, "disagree": 0}, "on_each_pair's_order": {"agree": 1, "disagree": 0}, "mean_difference": 0.09, "mean_absolute_difference_as_percent_of_the_mean_size": 17.0, "mean_absolute_difference_in_changes_between_members_as_percent_of_their_mean_size": 16.7}, "RPBE against r²SCAN+rVV10": {"on_each_member's_sign": {"agree": 1, "disagree": 1}, "on_each_pair's_order": {"agree": 1, "disagree": 0}, "mean_difference": 0.51, "mean_absolute_difference_as_percent_of_the_mean_size": 96.2, "mean_absolute_difference_in_changes_between_members_as_percent_of_their_mean_size": 50.0}}}, {"quantity": "the reaction energy, in eV", "methods_and_checks": [{"for": ["HF"], "about": "Plane-wave PAW DFT on slabs in VASP 6.6.1, with no zero-point terms. A learned potential proposed the structures, r²SCAN+rVV10 converged them, and any other method is a single point on those. Where 17 saddles from the same search were set against experiments, mostly for small molecules on silicon and metals, r²SCAN+rVV10's energy from the gas was off by 0.38 eV on average (70% of their mean size), and too low in 16. Against seven measured activation energies of eliminations from silanes, halodisilanes and germanes in the gas, r²SCAN+rVV10 with zero-point terms was off by 0.18 eV on average (8%), and missed our mark on the changes between like reactions (0.28 eV off, or about 100% of their mean size). On those molecules ωB97M-V (7%) and CCSD(T) (5%) met our marks. The highest step of one atom's removal didn't predict the measured activation energies of eight whole etches of Si and SiO₂, and missed our mark. Three of those, all by halogens or their atoms, had a stage for which no path to a stable product was found, and the other five were off by 0.8 eV on average (about 80%). These checks, and any counts of repeated searches, are from calculations in our DFT code, another code. The quickest 26 of 28 steps that were searched afresh in both codes had the same sort of outcome, though in one a search found only a part of the path. Their r²SCAN+rVV10 barriers and other energies differed by a mean 0.018 eV (under 2%), and by at most 0.05 eV but for two reaction energies (0.13 and 0.28 eV), whose searches probably found different products. The other 2 weren't compared. RPBE has no dispersion term, so can put a state that dispersion binds, as it does a large adsorbed molecule, far too high. The methods' agreement is therefore also counted without it."}, {"for": ["H₂O"], "about": "Plane-wave PAW DFT on slabs in VASP 6.6.1, with no zero-point terms. A learned potential proposed the structures, r²SCAN+rVV10 converged them, and any other method is a single point on those. Where 17 saddles from the same search were set against experiments, mostly for small molecules on silicon and metals, r²SCAN+rVV10's energy from the gas was off by 0.38 eV on average (70% of their mean size), and too low in 16. Against seven measured activation energies of eliminations from silanes, halodisilanes and germanes in the gas, r²SCAN+rVV10 with zero-point terms was off by 0.18 eV on average (8%), and missed our mark on the changes between like reactions (0.28 eV off, or about 100% of their mean size). On those molecules ωB97M-V (7%) and CCSD(T) (5%) met our marks. The highest step of one atom's removal didn't predict the measured activation energies of eight whole etches of Si and SiO₂, and missed our mark. Three of those, all by halogens or their atoms, had a stage for which no path to a stable product was found, and the other five were off by 0.8 eV on average (about 80%). These checks, and any counts of repeated searches, are from calculations in our DFT code, another code. The quickest 26 of 28 steps that were searched afresh in both codes had the same sort of outcome, though in one a search found only a part of the path. Their r²SCAN+rVV10 barriers and other energies differed by a mean 0.018 eV (under 2%), and by at most 0.05 eV but for two reaction energies (0.13 and 0.28 eV), whose searches probably found different products. The other 2 weren't compared. RPBE has no dispersion term, so can put a state that dispersion binds, as it does a large adsorbed molecule, far too high. The methods' agreement is therefore also counted without it. A value “on a cluster” is a hybrid's on the slab, corrected to the named method on a cluster that is cut from it, and so isn't independent of that hybrid's."}], "members": [{"member": "HF", "note": "Its own record lists a doubt. In the surface before the step F74 lies 1.9 Å under Ge46, where it may not get directly from the gas.", "r²SCAN+rVV10": 0.03, "HSE06-D3(BJ)": 0.23, "rev-vdW-DF2": 0.14, "RPBE": 0.4}, {"member": "H₂O", "note": "Its own record lists a doubt. In the surface before the step F74 lies 1.8 Å under Ge46, where it may not get directly from the gas. It's to the lowest product found, which is at another bond or site than the path. The path's own is +0.14 eV in r²SCAN+rVV10.", "r²SCAN+rVV10": 0.01, "HSE06-D3(BJ)": 0.17, "rev-vdW-DF2": 0.13, "RPBE": 0.55}], "agreement": {"margin": 0.03, "all methods but RPBE": {"on_each_member's_sign": {"agree": 0, "disagree": 0, "too_close_to_tell": 2}, "on_each_pair's_order": {"agree": 0, "disagree": 0, "too_close_to_tell": 1}}, "all methods": {"on_each_member's_sign": {"agree": 0, "disagree": 0, "too_close_to_tell": 2}, "on_each_pair's_order": {"agree": 0, "disagree": 1}}, "HSE06-D3(BJ) against r²SCAN+rVV10": {"on_each_member's_sign": {"agree": 0, "disagree": 0, "too_close_to_tell": 2}, "on_each_pair's_order": {"agree": 0, "disagree": 0, "too_close_to_tell": 1}, "mean_difference": 0.18, "mean_absolute_difference_as_percent_of_the_mean_size": null, "mean_absolute_difference_in_changes_between_members_as_percent_of_their_mean_size": null}, "rev-vdW-DF2 against r²SCAN+rVV10": {"on_each_member's_sign": {"agree": 0, "disagree": 0, "too_close_to_tell": 2}, "on_each_pair's_order": {"agree": 0, "disagree": 0, "too_close_to_tell": 1}, "mean_difference": 0.115, "mean_absolute_difference_as_percent_of_the_mean_size": null, "mean_absolute_difference_in_changes_between_members_as_percent_of_their_mean_size": null}, "RPBE against r²SCAN+rVV10": {"on_each_member's_sign": {"agree": 0, "disagree": 0, "too_close_to_tell": 2}, "on_each_pair's_order": {"agree": 0, "disagree": 0, "too_close_to_tell": 1}, "mean_difference": 0.455, "mean_absolute_difference_as_percent_of_the_mean_size": null, "mean_absolute_difference_in_changes_between_members_as_percent_of_their_mean_size": null}}}]}